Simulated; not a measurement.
{"formula": "YAgTe2", "space_group": "P3m1", "property": "lattice thermal conductivity", "of": {"temperature_K": 300}, "method": {"name": "the phonons' Boltzmann equation with three-phonon, four-phonon and isotope scattering, and wave-like tunnelling between branches, on forces from r²SCAN+rVV10", "program": "The DFT code, phono3py 4.13 and FourPhonon 1.3, with our own scripts for the force constants", "known_error": "In our test of r²SCAN near 300 K on 7 crystals with such strongly damped phonons, it was typically a factor of 1.4 from the measured value, and mostly too low."}, "notes": ["The crystal is taken as perfectly ordered, and any mixing of its elements on one kind of site, as in a solid solution, would usually lower the conductivity, and greatly if their masses differ widely.", "The conductivity is a mean over directions, for the perfect lattice as it is at 0 K, whether or not that survives to this temperature.", "The force constants were fitted to the forces in 150 randomly displaced supercells, with Born charges found by perturbation theory with r²SCAN.", "The strongest bonds set the cubic forces' share, which says little of a loosely held atom.", "The carriers' medians are weighted by the heat that each mode carries, and that of the free path needn't be the product of the other two. These medians follow whichever modes still carry the heat, so more scattering can raise them.", "Branches are counted from the lowest at each wavevector.", "The phonons' mesh has 3,971 wavevectors, and a listed mode's share of the heat is that of all its equivalent wavevectors together. The modes nearest Γ also stand for the longer waves that the mesh misses, so their shares, and those of the lowest frequencies, depend on the mesh. The four-phonon rates are sampled at random, so the lifetime and share of a mode that is scattered mostly that way can be far off.", "Tunnelling between branches is in the conductivity, and is left out of the shares of the heat and of the medians.", "An element's sites are numbered in the order in which the structure lists them.", "Wavevectors q are in the reciprocal axes of the conventional cell.", "The values leave out spin–orbit coupling.", "The remaining notes are on the crystal's structure and ground state.", "r²SCAN+rVV10 puts Cu's and Ag's filled d levels too high, so such a compound's gap is typically 0.6 to 1.1 eV too narrow, and can close.", "With spin–orbit coupling a gap in r²SCAN+rVV10 is usually too narrow, so it needn't be nearer the real one than the gap without."], "caution": "Some of these results are doubtful; see the notes after them.", "values": {"conductivity_W_per_m_K": 0.93, "conductivity_by_axis_W_per_m_K": {"a": 1.1, "b": 1.1, "c": 0.66}, "isotopically_pure_conductivity_W_per_m_K": 0.94, "conductivity_in_100_nm_grains_W_per_m_K": 0.68, "conductivity_by_axis_within_one_100_nm_grain_W_per_m_K": {"a": 0.79, "b": 0.79, "c": 0.47}, "frequency_below_which_heat_is_carried_in_100_nm_grains_cm-1": {"50%": 29, "90%": 123}, "percent_of_heat_by_the_lowest_three_branches_in_100_nm_grains": 78, "lattice_thermal_diffusivity_mm2_per_s": 0.72, "isochoric_heat_capacity_MJ_per_m3_K": 1.29, "heat_carriers": {"median_free_path_nm": 24, "median_speed_km_per_s": 1.5, "median_lifetime_ps": 12, "percent_of_heat_capacity_that_carries_half_the_heat": 0.55}, "frequency_below_which_heat_is_carried_cm-1": {"50%": 20, "90%": 79}, "percent_of_heat_by_frequency_cm-1": {"0 to 20": 49, "20 to 40": 26, "40 to 60": 10, "60 to 80": 5, "80 to 100": 1, "100 to 120": 2, "120 to 140": 2, "140 to 160": 3, "over 160": 3}, "percent_of_heat_by_branch": {"1": 23, "2": 31, "3": 31, "4": 2, "5": 4, "6": 1, "7 to 12": 9}, "modes_that_carry_the_most_heat": [{"branch": 3, "at": "q = (1/19, 0, 0)", "equivalent_wavevectors": 6, "frequency_cm-1": 16, "speed_km_per_s": 3.5, "lifetime_ps": 57, "percent_of_heat": 7.8}, {"branch": 2, "at": "q = (1/19, 0, 0)", "equivalent_wavevectors": 6, "frequency_cm-1": 8, "speed_km_per_s": 1.7, "lifetime_ps": 130, "percent_of_heat": 4.3}, {"branch": 1, "at": "q = (1/19, 0, 0)", "equivalent_wavevectors": 6, "frequency_cm-1": 5, "speed_km_per_s": 1.1, "lifetime_ps": 230, "percent_of_heat": 3.3}, {"branch": 3, "at": "q = (0, 1/19, 1/11)", "equivalent_wavevectors": 6, "frequency_cm-1": 20, "speed_km_per_s": 3.1, "lifetime_ps": 36, "percent_of_heat": 3.3}, {"branch": 2, "at": "q = (1/19, 0, 1/11)", "equivalent_wavevectors": 6, "frequency_cm-1": 10, "speed_km_per_s": 1.7, "lifetime_ps": 88, "percent_of_heat": 2.5}, {"branch": 1, "at": "q = (1/19, 0, 1/11)", "equivalent_wavevectors": 6, "frequency_cm-1": 9, "speed_km_per_s": 1.5, "lifetime_ps": 100, "percent_of_heat": 2.3}, {"branch": 3, "at": "q = (0, 0, 1/11)", "equivalent_wavevectors": 2, "frequency_cm-1": 14, "speed_km_per_s": 3.4, "lifetime_ps": 54, "percent_of_heat": 2.3}, {"branch": 2, "at": "q = (0, 1/19, 1/11)", "equivalent_wavevectors": 6, "frequency_cm-1": 10, "speed_km_per_s": 1.6, "lifetime_ps": 82, "percent_of_heat": 2.0}], "heat_capacity_weighted_anharmonic_linewidth_percent_of_frequency": 6.0, "cubic_forces_at_classical_thermal_displacements_percent_of_harmonic": 24, "four_phonon_percent_of_heat_carrying_phonons_scattering": 25, "tunnelling_percent_of_conductivity": 13}, "structure": {"cell": {"a": 4.459, "c": 7.276}, "sites": [["Ag", "1a", 0, 0, 0], ["Y", "1b", "1/3", "2/3", 0.4011], ["Te", "1a", 0, 0, 0.6241], ["Te", "1c", "2/3", "1/3", 0.1536]], "relaxed_in": "r²SCAN+rVV10", "starting_structure": "a calculated one from the Alexandria database"}, "ground_state": {"method": "r²SCAN+rVV10", "program": "dft", "energy_above_hull_meV_per_atom": 31, "magnetic_order": "none"}, "notes_on_the_results": {"notes": ["The conductivity would be 32% higher without four-phonon scattering, and 1% lower in the relaxation-time approximation.", "Our own correction for the longest sound waves, which phono3py's mesh samples poorly, gives 12% of the conductivity.", "The grains' walls are taken to scatter every phonon. The conductivity in grains includes 0.12 W/(m K) of tunnelling, which was calculated again with the walls' scattering added to the modes' widths. The values by axis within one grain include tunnelling.", "Tunnelling isn't calculated again for the mean values without four-phonon scattering and with one isotope of each element, but is held at 0.12 W/(m K).", "By the fitted force constants, the lowest optical mode at Γ is 56 cm⁻¹, moving the atoms mostly perpendicular to c, with 49% of its kinetic energy on Ag, 38% on Te (33% on Te1) and 13% on Y; and the lowest mode of the waves that double the cell, at A, is 15 cm⁻¹, moving the atoms mostly perpendicular to c, with 52% of its kinetic energy on Te (26% on Te1 and 26% on Te2), 29% on Ag and 18% on Y. Under 40 cm⁻¹ the fit can be off by tens of cm⁻¹, and can hide a weak instability. A mode can be low because its atoms are heavy, so these shares needn't show which atom is held most loosely.", "At 300 K its phonons are strongly damped. Heat then also shifts their frequencies, which is left out, and can change the value by a third or more.", "A separate calculation of its harmonic spectrum, by frozen waves, found no imaginary mode at its own wavevectors.", "The remaining notes are on the crystal's structure and ground state.", "Another structure of this formula, one from the Materials Project in space group P-42_1m, lies 29 meV per atom below the crystal."]}, "run_times": {"this_property": ["Drawing of randomly displaced supercells: 1 s on 4 vCPUs (AMD EPYC).", "r²SCAN+rVV10 single point, 82 runs: from 5 s (28 atoms, 8 k-points) to 49 s (32 atoms, 12 k-points) on 16 vCPUs, summing to 15 min.", "r²SCAN+rVV10 single point, 72 runs: from 13 s (16 atoms, 12 k-points) to 43 s (24 atoms, 2×2×2 k-mesh) on 4 vCPUs, summing to 31 min.", "r²SCAN DFPT permittivity and Born charges with their ground state (4 atoms, 144 k-points, 405-point k-mesh for the density and further k-points of its own for the field's response): 67 s on 4 vCPUs (AMD EPYC).", "phono3py and FourPhonon, phonon Boltzmann transport with three-phonon scattering and randomly sampled four-phonon processes, after a fit of force constants to given forces (4 atoms, 3,971 three-phonon q-points): 4.0 min on 16 vCPUs (Intel Xeon).", "Together these used 7.2 vCPU-hours."]}}